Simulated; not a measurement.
{"formula": "Fe4Co", "space_group": "I4/m", "property": "electric field gradients and quadrupole couplings", "method": {"name": "r²SCAN", "program": "dft", "known_error": "In our tests on 74 crystals, none a known magnet or with a U, 83 quadrupole couplings lay typically 10% from the measured ones, but small ones can be far off, and in four salts with nearly degenerate d orbitals Fe's Mössbauer splittings were mostly 1.6 to 3 times too large."}, "notes": ["The gradients are for atoms at rest. Vzz is the tensor's principal value of largest size. A coupling is the size of eQVzz/h, for the isotope's tabulated quadrupole moment Q (Stone, IAEA, INDC(NDS)-0833, 2021).", "The gradients are those of the magnetic state, whose order, uneven filling of the orbitals or slight distortion can give a site a gradient or an asymmetry that the structure's symmetry forbids. Where it makes a site's atoms differ, the largest is given. An NQR line leaves out the hyperfine field of that order, which would split it.", "The remaining notes are on the crystal's structure and ground state.", "r²SCAN can give a metal moments that are too large, or that the real one lacks, and can choose the wrong order."], "caution": "Some of these results are doubtful; see the notes after them.", "structure": {"cell": {"a": 6.385, "c": 2.831}, "sites": [["Fe", "8h", 0.2039, 0.4029, 0], ["Co", "2a", 0, 0, 0]], "relaxed_in": "r²SCAN", "starting_structure": "a calculated one from the Alexandria database"}, "values": {"sites": {"Fe": {"Vzz_1e21_V_per_m2": 0.87, "asymmetry": 0.51}, "Co": {"Vzz_1e21_V_per_m2": 0.56, "asymmetry": 0.0, "Vzz_axis": "along c", "isotope": "59Co", "quadrupole_coupling_size_MHz": 5.71, "highest_NQR_line_MHz": 1.22}}}, "ground_state": {"method": "r²SCAN", "program": "dft", "energy_above_hull_meV_per_atom": 0, "magnetic_order": "ferromagnetic"}, "notes_on_the_results": {"notes": ["By Löwdin's projections, Co's d orbitals hold 7.78 electrons, and dxy + dx²−y² − (dxz + dyz)/2 − dz² is +0.01, with z along the axis of Vzz. These counts move charge from anions to cations, so they compare only between sites with like neighbours, and to about 0.03 electron. A positive imbalance makes Vzz more positive, but uneven p orbitals, which aren't counted, often outweigh it.", "At Fe, a coarser mesh of k-points may change the gradient by up to a quarter, or by 0.04 × 10²¹ V/m² where it is small."]}, "run_times": {"this_property": ["r²SCAN single point with electric field gradients, 2 runs (5 atoms, spin-polarised): 38 s (3,993 k-points) and 85 s (6,591 k-points) on 16 vCPUs (AMD EPYC).", "r²SCAN single point (5 atoms, 1,536 k-points, spin-polarised): 74 s on 4 vCPUs (AMD EPYC).", "Together these used 38 vCPU-minutes."]}}